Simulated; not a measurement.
{"formula": "Na3PdCr2Se6", "space_group": "C2/m", "property": "effective masses", "method": {"name": "r²SCAN without spin–orbit coupling or phonons, as the bare bands' conductivity masses, averaged over each edge's carriers at 300 K", "program": "The DFT code and BoltzTraP2 26.3.1", "known_error": "We have no test on magnets, whose masses depend strongly on the functional."}, "notes": ["A carrier's mass is the harmonic mean over directions.", "The distance to the next band is the least at one k-point, among the states within 0.1 eV of the edge.", "The masses are averaged over magnetic domains.", "A density-of-states mass is that of one band with both spins which would hold as many carriers.", "The moments are held in their order, which a real crystal may have lost at 300 K. Another order, even of nearly the same energy, can halve or double a heavy mass.", "Coordinates of k are in the reciprocal axes of the conventional cell.", "The remaining notes are on the crystal's structure and ground state.", "r²SCAN can choose the wrong magnetic order, or give one to a crystal that really has none."], "caution": "Some of these results are doubtful; see the notes after them.", "structure": {"cell": {"a": 6.524, "b": 11.415, "c": 7.08, "beta": 107.61}, "sites": [["Na", "2a", 0, 0, 0], ["Na", "4g", 0, 0.3371, 0], ["Pd", "2d", 0, 0.5, 0.5], ["Cr", "4h", 0, 0.1676, 0.5], ["Se", "4i", 0.2331, 0, 0.6973], ["Se", "8j", 0.2391, 0.3299, 0.7046]], "relaxed_in": "r²SCAN", "starting_structure": "a calculated one from the Alexandria database"}, "values": {"electron_mass_mₑ": 1.1, "electron_masses_by_direction_mₑ": {"at 2° from a": 0.88, "along b": 0.98, "at 2° from the normal to the ab plane": 1.6}, "electron_density_of_states_mass_mₑ": 1.7, "effective_density_of_conduction_states_at_300_K_per_cm3": 5.6e+19, "conduction_bottom_at": "near k = (0.25, 0.75, 0.24)", "distance_to_the_next_conduction_band_of_its_spin_eV": 0.15, "distance_to_the_conduction_bottom_of_the_other_spin_eV": 0.01, "hole_mass_mₑ": 1.4, "hole_masses_by_direction_mₑ": {"along b": 1.2, "at 5° from the normal to the bc plane": 1.3, "at 5° from c": 2.1}, "hole_density_of_states_mass_mₑ": 1.6, "effective_density_of_valence_states_at_300_K_per_cm3": 5.1e+19, "valence_top_at": "near k = (0.19, 0.8, −0.2)", "distance_to_the_next_valence_band_of_its_spin_eV": 0.93, "distance_to_the_valence_top_of_the_other_spin_eV": 0.52}, "ground_state": {"method": "r²SCAN", "program": "dft", "energy_above_hull_meV_per_atom": 44, "magnetic_order": "ferrimagnetic"}, "notes_on_the_results": {"notes": ["The gap of these bands, 0.16 eV, is well under HSE06's, 0.71, but HSE06 can overstate the gaps of such compounds, so either may be the nearer.", "The real crystal may be a metal, without these band edges.", "The remaining notes are on the crystal's structure and ground state.", "A distortion to a lower symmetry strains the crystal by up to 1.1% and shifts atoms by up to 0.07 Å, which is averaged out in the structure that is given.", "Calculated moments can open a gap as narrow as this crystal's in one that is really a metal, as r²SCAN's do in TaSe₂, though a real gap may also be wider."]}, "run_times": {"this_property": ["r²SCAN single point with band energies, 6 runs (12 atoms, 180 k-points, spin-polarised): from 43 s (bands at 123 k-points) to 1.7 min (bands at 320 k-points) on 16 vCPUs (Intel Xeon), summing to 6.7 min.", "BoltzTraP2, band interpolation and Boltzmann transport (12 atoms, 4 bands, 617 irreducible k-points): 12 s on 4 vCPUs (AMD EPYC).", "Together these used 1.8 vCPU-hours."]}}